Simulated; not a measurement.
{"formula": "CaSn5", "space_group": "P6/mmm", "property": "Mössbauer parameters", "of": {"nucleus": "119Sn"}, "method": {"name": "r²SCAN", "program": "dft", "known_error": "In our tests its isomer shifts missed 27 measured ones by 0.12 mm/s on average, and its splittings were typically a quarter off, and too large for tin(II)."}, "notes": ["The parameters are for atoms at rest. Velocities are for the γ ray of 23.87 keV. The splitting has the sign of eQVzz, for the excited level's tabulated quadrupole moment Q of −132 mb (Stone, IAEA, INDC(NDS)-0833, 2021). A site's number counts its element's sites in the structure's order.", "The isomer shift is against CaSnO₃ or SnO₂, from the density at the nucleus by a straight line that is fitted to the measured shifts of 27 sites. How well it ranks similar crystals hasn't been tested.", "Spin–orbit coupling is left out, which can move the gradients at and beside Sn. In our tests it moved some heavy elements' by next to nothing, and Bi's in Bi₂Se₃ by over half.", "The remaining notes are on the crystal's structure and ground state.", "r²SCAN puts grey tin, the reference for Sn, about 0.1 eV per atom too far below white tin, the metal (against the real difference in Mehl et al., arXiv:2010.07168). So a metal's formation energy can be about 0.1 eV too high for each Sn atom, as our fit to measured intermetallics also finds, with a wide scatter. That changes its energy above the hull only where elemental Sn is a competing phase."], "values": {"sites": {"Sn1": {"isomer_shift_mm_per_s": 2.94, "quadrupole_splitting_mm_per_s": 1.74, "Vzz_1e21_V_per_m2": -21.0, "asymmetry": 0, "Vzz_axis": "along c (towards a neighbouring Ca)"}, "Sn2": {"isomer_shift_mm_per_s": 2.52, "quadrupole_splitting_mm_per_s": 0.28, "Vzz_1e21_V_per_m2": -3.32, "asymmetry": 0, "Vzz_axis": "along c (towards a neighbouring Sn)"}}, "mean_isomer_shift_mm_per_s": 2.6}, "structure": {"cell": {"a": 5.406, "c": 6.462}, "sites": [["Ca", "1a", 0, 0, 0], ["Sn", "1b", 0, 0, 0.5], ["Sn", "4h", "1/3", "2/3", 0.2655]], "relaxed_in": "r²SCAN", "starting_structure": "a calculated one from the Alexandria database"}, "ground_state": {"method": "r²SCAN", "program": "dft", "energy_above_hull_meV_per_atom": 123, "magnetic_order": "none"}, "notes_on_the_results": {"notes": ["By Löwdin's projections, Sn1's valence shell holds 1.70 s and 2.33 p electrons, of which the p orbital along the axis of Vzz holds 0.96 electrons, and the two across it 0.69 each on average; Sn2's valence shell holds 1.56 s and 2.54 p electrons, of which the p orbital along the axis of Vzz holds 0.87 electrons, and the two across it 0.83 each on average. These counts move charge from anions to cations, so they compare only between sites with like neighbours, and to about 0.03 electron. In our tests such counts followed large changes of a gradient, but not always those of about 10%. In a few test crystals an s electron was worth about +3.6 mm/s of shift, and a p electron −0.4."]}, "run_times": {"this_property": ["r²SCAN single point with electric field gradients (6 atoms, 2,925 k-points): 8 s on 16 vCPUs (AMD EPYC).", "r²SCAN single point with electric field gradients (6 atoms, 1,440 k-points): 13 s on 4 vCPUs (AMD EPYC).", "r²SCAN single point (6 atoms, 648 k-points): 12 s on 4 vCPUs (AMD EPYC).", "Together these used 3.8 vCPU-minutes."]}}